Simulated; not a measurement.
{"formula": "AlAsSe3", "space_group": "C2/m", "property": "relaxed structure and formation energy", "method": {"name": "r²SCAN+rVV10", "program": "dft", "known_error": "On crystals of molecules or chains in our tests, it missed measured formation enthalpies by 0.07 eV per atom and volumes by 3% on average. Its competing phases and elements may have used any of our builds. Put on one zero, their energies agreed within 0.13 meV per atom in nine of ten, but about one magnetic run in fifty ended in another state."}, "notes": ["The hull is built from a list of measured and predicted phases of these elements, in the same method. Most of those were relaxed by a learned potential and then loosely by DFT, which in a few left the potential's cell as it was.", "A label such as Se1 counts that element's sites, in the structure's order.", "The formation energy is relative to fcc Al, grey As and trigonal Se.", "Our list of phases has no other structure of this formula, so none was compared."], "caution": "Some of these results are doubtful; see the notes after them.", "structure": {"cell": {"a": 17.169, "b": 3.52, "c": 10.096, "beta": 119.74}, "sites": [["Al", "4i", 0.1634, 0, 0.4056], ["As", "4i", 0.4473, 0, 0.2508], ["Se", "4i", 0.1409, 0, 0.9237], ["Se", "4i", 0.3017, 0, 0.3954], ["Se", "4i", 0.4249, 0, 0.7931]], "relaxed_in": "r²SCAN+rVV10", "before_relaxation": {"source": "a calculated one from the Alexandria database", "space_group": "C2/m", "cell": {"a": 16.932, "b": 3.562, "c": 11.905, "beta": 119.5}, "sites": [["Al", "4i", 0.1657, 0, 0.4041], ["As", "4i", 0.4456, 0, 0.2402], ["Se", "4i", 0.137, 0, 0.9146], ["Se", "4i", 0.3195, 0, 0.4347], ["Se", "4i", 0.4128, 0, 0.7725]]}}, "values": {"formation_energy_eV_per_atom": -0.484, "energy_above_hull_meV_per_atom": 82, "cohesive_energy_eV_per_atom": 3.47, "band_gap_eV": 1.03, "gap_is_direct": true, "least_direct_gap_eV": 1.03, "density_g_per_cm3": 4.25, "volume_Å3_per_atom": 26.49, "magnetic_order": "none", "dimensions_of_bonding": 1, "is_polar": false, "nearest_neighbours_Å": {"As–Se": 2.42, "Al–Se": 2.43}, "neighbours": {"Al": "5 Se (1 at 2.43, 2 at 2.51 and 2 at 2.53 Å) [AlSe₅ square pyramid]", "As": "3 Se (2 at 2.42 and 1 at 2.44 Å) [AsSe₃ trigonal pyramid]", "Se1": "2 As at 2.42 Å (93° apart)", "Se2": "3 Al (1 at 2.43 and 2 at 2.51 Å)", "Se3": "1 As at 2.44 Å and 2 Al at 2.53 Å"}, "shortest_distances_of_other_pairs_Å": {"Al–Al": 3.16}, "lowest_mixture_of_other_formulas": [{"formula": "As2Se3", "space_group": "P2_1/c", "share_of_atoms": 0.5, "formation_energy_eV_per_atom": -0.137, "structure_is_from": "the Materials Project"}, {"formula": "Al2Se3", "space_group": "Pnma", "share_of_atoms": 0.5, "formation_energy_eV_per_atom": -0.996, "structure_is_by_analogy": true}], "energy_above_that_mixture_meV_per_atom": 82}, "notes_on_the_results": {"notes": ["DFT reaches this structure both by itself and after a learned potential has taken the relaxation's first steps. No distortion of lower symmetry was looked for, except any that an order of spins or orbitals brings, so the crystal may be unstable against one.", "Through its 5 Se, Al shares edges with 4 Al, and corners with 2 As. Through its 3 Se, As shares corners with 2 Al and 2 As (As–Se–As 93°).", "The strongest bonds, judged by their lengths, form chains, and the shortest contact between those is As–Se at 3.46 Å.", "The Al₂Se₃ in the mixture lies 5 meV per atom below a measured form, which is in space group Cc (COD 2310488).", "No moments survive from a start with parallel spins.", "The band gap is direct, at the zone-boundary point k = (1, 0, −0.5). Here k is in the reciprocal axes of the conventional cell.", "At its size, the gap in r²SCAN+rVV10 is typically 20 to 40% too narrow, by our tests, and can be under half the real one."]}, "run_times": {"relaxation_and_ground_state": ["The learned potential PET-MAD, first guess at the structure, which DFT may not use (10 atoms): 14 s on 4 vCPUs (Intel Xeon).", "r²SCAN+rVV10 single point, 2 runs (10 atoms, 40 k-points, spin-polarised): 14 to 16 s each on 4 vCPUs (AMD EPYC).", "r²SCAN+rVV10 relaxation, 2 runs (10 atoms): 9 s (144 k-points, 2 steps) and 12 s (40 k-points, 10 steps) on 16 vCPUs (AMD EPYC).", "r²SCAN+rVV10 relaxation, 2 runs (10 atoms, 24 k-points): 16 s (7 steps) and 17 s (6 steps) on 4 vCPUs (AMD EPYC).", "r²SCAN+rVV10 single point with band energies (10 atoms, 40 k-points, bands at 61 k-points): 7 s on 16 vCPUs (AMD EPYC).", "r²SCAN+rVV10 single point with band energies, 3 runs (10 atoms, 40 k-points): from 12 s (bands at 19 k-points) to 13 s (bands at 22 k-points) on 4 vCPUs (AMD EPYC), summing to 37 s.", "Together these used 15 vCPU-minutes."]}}